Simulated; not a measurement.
{"formula": "Ta10Ga6B", "space_group": "P-31m", "property": "optical response and colour of a metal", "method": {"name": "r²SCAN", "program": "dft", "known_error": "In our tests on 21 metals, its reflectance near 633 nm missed the measured one by 4 percentage points in the median, but by 19 to 28 in copper, TiN and AuAl₂, and in an earlier test by 38 in VN."}, "notes": ["The spectrum is that of independent particles, without local fields or spin–orbit coupling. The free electrons' damping isn't calculated, but taken as 0.1 eV. The transitions between bands are smeared by 0.1 eV, and their lifetimes, which would smooth peaks and dips, are left out.", "A reflectance is a flat surface's at normal incidence, and the colour is that of its mirror reflection in daylight. They and ε are means over polarisations. The film is free-standing and has that mean ε, and the sunlight is AM1.5G. The sphere is far smaller than the wavelength, and a value for a range is a mean over photon energy.", "The lowest plasmon is taken as the first energy at which ε₁ rises through zero with an ε₂ under 2, or under 5 if that zero is sharp. The strongest peak of energy loss can lie far higher. Over 8 eV ε₁ often grazes zero, so the plasmon can be many eV wide, and another zero could have counted. Its energy hasn't been tested against measurement."], "structure": {"cell": {"a": 7.698, "c": 5.283}, "sites": [["Ta", "2c", "1/3", "2/3", 0], ["Ta", "2d", "1/3", "2/3", 0.5], ["Ta", "6k", 0.243, 0, 0.2558], ["Ga", "6k", 0.3982, 0, 0.751], ["B", "1a", 0, 0, 0]], "relaxed_in": "r²SCAN", "starting_structure": "a guess, made by putting other elements into another crystal's structure, and relaxing or resizing it with learned potentials"}, "values": {"unscreened_plasma_energy_of_free_electrons_eV": 2.89, "least_unscreened_plasma_energy_over_polarisations_eV": 2.1, "polarisation_of_plasmon_and_onset": "along c", "lowest_plasmon_eV": 20.18, "interband_onset_eV": null, "reflectance_percent": {"450 nm": 48, "550 nm": 54, "633 nm": 54, "650 nm": 54}, "permittivity_at_633_nm": {"ε1": 6.6, "ε2": 24}, "interband_ε2": {"0.5 eV": 51, "0.75 eV": 43, "1 eV": 32, "1.25 eV": 24, "1.5 eV": 21, "2 eV": 24, "3 eV": 16, "5 eV": 11}, "colour_CIELAB": {"L*": 78, "a*": -2, "b*": 4, "C*": 5}, "sunlight_absorbed_by_an_opaque_piece_percent": 46, "daylight_through_a_10_nm_film_percent": 20, "width_of_hyperbolic_range_eV": 0.0, "absorption_of_a_small_sphere_in_water_um2_per_um3": {"400 to 700 nm": 12, "700 to 1350 nm": 4.8}, "mean_interband_ε2_from_800_to_2500_nm": 33}, "ground_state": {"method": "r²SCAN", "program": "dft", "energy_above_hull_meV_per_atom": 8, "magnetic_order": "none"}, "notes_on_the_results": {"notes": ["The free electrons' plasma energy is 2.89 eV (2.1 across c and 4.0 along c). The plasmon is given for light polarised along c, where the crystal conducts best. That polarisation's ε₁ first rises through zero at 1.23 eV, but with an ε₂ of 27 that is too damped to count as a plasmon. The lowest zero that is sharp, or has little loss, is the plasmon at 20.18 eV.", "For light polarised along c, the ε₂ of the transitions between bands is already over 1 at 0.3 eV, the lowest energy that is looked at, so no onset is given. A clear window, in which it stays under 1 just above the plasmon, is looked for only where the plasmon lies under 5 eV.", "At 633 nm, depending on the polarisation, it reflects 52% across c and 57% along c, a contrast of 5 points.", "The absorption of a small sphere of it in water has no strong, clear peak between 0.5 and 5 eV, but rises to 40 μm² per μm³ by 5 eV. The sphere's plasmon needs ε₁ near −3.5 and a small ε₂.", "From 0.39 eV to 1.23 eV, ε₁ is negative for one polarisation and positive for another, and that is the widest of several such stretches. But to count as hyperbolic it has to be larger in size than ε₂ in both, and no such range is 0.05 eV wide. Within that stretch it comes nearest at 1.09 eV, where ε is 6.2 + 27i across c and −7.4 + 31i along c."]}, "run_times": {"this_property": ["r²SCAN single point with independent-particle optics (17 atoms, 288 k-points, 239 bands, k·p interpolation between the k-points): 3.3 min on 4 vCPUs (AMD EPYC)."]}}